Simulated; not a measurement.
{"formula": "LuMnSi", "space_group": "Pnma", "property": "relaxed structure and formation energy", "method": {"name": "r²SCAN", "program": "dft", "known_error": "On magnetic metals in our tests, it missed measured formation enthalpies by 0.08 eV per atom and volumes by 2% on average. Its competing phases and elements may have used one too. Put on one zero, their energies agreed within 0.13 meV per atom in nine of ten, but about one magnetic run in fifty ended in another state."}, "notes": ["A learned potential took the relaxation's first steps, and DFT finished it. No distortion of lower symmetry was looked for, except any that an order of spins or orbitals brings, so the crystal may be unstable against one.", "The hull is built from a list of measured and predicted phases of these elements, in the same method. Most of those were relaxed by a learned potential and then loosely by DFT, which in a few left the potential's cell as it was.", "In our tests the cohesive energies of 22 transition metals missed by 0.4 eV per atom on average, and a compound carries its elements' errors in proportion.", "The states at the Fermi level are averaged over about 0.1 eV.", "r²SCAN can give a metal moments that are too large, or that the real one lacks, and can choose the wrong order.", "r²SCAN's large moments on Mn made several metals' volumes over 5% too large in our tests."], "values": {"formation_energy_eV_per_atom": -0.656, "energy_above_hull_meV_per_atom": 0, "cohesive_energy_eV_per_atom": 4.73, "band_gap_eV": 0.0, "states_at_fermi_level_per_eV_per_atom": 0.69, "unenhanced_sommerfeld_coefficient_mJ_per_K2_per_mol_of_atoms": 1.62, "density_g_per_cm3": 8.0, "volume_Å3_per_atom": 17.85, "magnetic_order": "antiferromagnetic", "kind_of_order_is_decided_in_this_method": true, "net_moment_μB_per_formula_unit": 0.0, "dimensions_of_bonding": 3, "is_polar": false, "nearest_neighbours_Å": {"Mn–Si": 2.53, "Lu–Si": 2.89}, "neighbours": {"Lu": "5 Si (2 at 2.89, 2 at 2.90 and 1 at 2.92 Å), 6 Mn at 3.05 to 3.21 Å and 4 Lu (2 at 3.51 and 2 at 3.56 Å)", "Mn": "4 Si (2 at 2.53, 1 at 2.55 and 1 at 2.65 Å), 2 Mn at 2.98 Å and 6 Lu at 3.05 to 3.21 Å", "Si": "4 Mn (2 at 2.53, 1 at 2.55 and 1 at 2.65 Å) and 5 Lu (2 at 2.89, 2 at 2.90 and 1 at 2.92 Å)"}, "shortest_distances_of_other_pairs_Å": {"Si–Si": 3.97}, "lowest_mixture_of_other_formulas": [{"formula": "Lu2MnSi2", "space_group": "C2/m", "share_of_atoms": 0.833, "formation_energy_eV_per_atom": -0.751, "structure_is_from": "OQMD"}, {"formula": "Mn", "share_of_atoms": 0.167}], "energy_above_that_mixture_meV_per_atom": -31}, "measured": ["Measured at an unlisted temperature: a = 6.820 Å, b = 3.962 Å and c = 7.839 Å (Ijjaali et al., Journal of Alloys and Compounds 292, 4, 1999; COD 1521203). The relaxed volume is 1.1% larger. In the measured cell, the relaxed fractional coordinates put every atom within 0.07 Å of its measured place. One Mn atom's 2 nearest Mn in the measured crystal lie at a mean of 2.87 Å, and in the relaxed one the same atoms lie at a mean of 2.98 Å. Either the calculation or the measurement may be at fault, since published coordinates are often much less sure than the cell.", "The measured magnetic order is antiferromagnetic, in a spiral pattern, at 2 K, by neutron diffraction (Venturini et al., Journal of Alloys and Compounds, 1997).", "The measured ordered moment of its Mn atoms is 2.18 μB, at 2 K, by neutron diffraction (Venturini et al., Journal of Alloys and Compounds, 1997).", "The measured Néel temperature is 255 K, by magnetisation and neutron diffraction (Venturini et al., Journal of Alloys and Compounds, 1997).", "A real order can be non-collinear, or repeat over a longer distance than any of the few arrangements that are calculated.", "An ordered moment that is measured by neutrons includes the orbital part, and in an antiferromagnet is lowered by zero-point fluctuations of the spins, while a calculated one is the spin within a sphere.", "Measured: volume 17.65 Å³/atom (diffraction)."], "structure": {"cell": {"a": 6.79, "b": 4.017, "c": 7.851}, "sites": [["Lu", "4c", 0.0223, 0.25, 0.1825], ["Mn", "4c", 0.1443, 0.25, 0.5633], ["Si", "4c", 0.2742, 0.25, 0.8816]], "relaxed_in": "r²SCAN", "before_relaxation": {"source": "a measured one from the Crystallography Open Database", "space_group": "Pnma", "cell": {"a": 6.82, "b": 3.962, "c": 7.839}, "sites": [["Lu", "4c", 0.0249, 0.25, 0.1784], ["Mn", "4c", 0.1378, 0.25, 0.5572], ["Si", "4c", 0.2742, 0.25, 0.8765]]}}, "notes_on_the_results": {"notes": ["The formation energy is relative to hcp Lu (ferromagnetic in r²SCAN, unlike the real metal; the moments lower it by about 25 meV per atom), antiferromagnetic δ-Mn (lower in r²SCAN than its usual form) and diamond Si.", "Another structure of this formula, one built by analogy with a form of ScMnSi, in space group P-62m, lies 19 meV per atom above the crystal.", "The relaxed crystal is itself among the listed phases, one from the Materials Project, and the Materials Project or the COD lists a sample in its space group."]}, "run_times": {"relaxation_and_ground_state": ["r²SCAN single point (12 atoms, 54 k-points, spin-polarised): 18 s on 4 vCPUs (AMD EPYC).", "r²SCAN single point, 17 runs (spin-polarised): from 10 s (12 atoms, 224 k-points, light settings) to 38 s (12 atoms, 420 k-points) on 16 vCPUs (AMD EPYC), summing to 5.9 min.", "r²SCAN relaxation, 3 runs (12 atoms, spin-polarised): from 31 s (200 k-points, 7 steps) to 44 s (168 k-points, 6 steps) on 16 vCPUs (AMD EPYC), summing to 1.8 min.", "r²SCAN single point with band energies (12 atoms, 420 k-points, bands at 198 k-points, spin-polarised): 76 s on 16 vCPUs (AMD EPYC).", "Together these used 2.4 vCPU-hours."]}}